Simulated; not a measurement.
{"formula": "C9H18N2O2", "space_group": "P-1", "property": "effective masses", "method": {"name": "r²SCAN+rVV10 without spin–orbit coupling or phonons, as the bare bands' conductivity masses, averaged over each edge's carriers at 300 K", "program": "The DFT code and BoltzTraP2 26.3.1"}, "notes": ["A carrier's mass is the harmonic mean over directions.", "The distance to the next band is the least at one k-point, among the states within 0.1 eV of the edge.", "A density-of-states mass gives the effective density of states at 300 K, and can lie under the conductivity mass where a band isn't parabolic.", "Values are capped at 50 mₑ. A heavier mass is only rough, and the interpolation's noise can make it far too light.", "Coordinates of k are in the reciprocal axes of the conventional cell.", "The remaining notes are on the crystal's structure and ground state.", "In a crystal of molecules, the gap in r²SCAN+rVV10 was typically 35 to 45% narrower than by G₀W₀ in our tests."], "caution": "Some of these results are doubtful; see the notes after them.", "structure": {"cell": {"a": 4.855, "b": 8.549, "c": 11.921, "alpha": 91.11, "beta": 93.38, "gamma": 91.57}, "sites": [["C", "2i", 0.0556, 0.3888, 0.294], ["C", "2i", 0.0707, 0.1082, 0.3576], ["C", "2i", 0.0934, 0.6614, 0.9089], ["C", "2i", 0.104, 0.7467, 0.6553], ["C", "2i", 0.1491, 0.3566, 0.1756], ["C", "2i", 0.203, 0.6954, 0.5416], ["C", "2i", 0.3091, 0.8515, 0.051], ["C", "2i", 0.3066, 0.2106, 0.8202], ["C", "2i", 0.4366, 0.2428, 0.7096], ["H", "2i", 0.0298, 0.1157, 0.055], ["H", "2i", 0.0709, 0.5071, 0.7078], ["H", "2i", 0.0455, 0.9861, 0.6045], ["H", "2i", 0.0271, 0.6605, 0.4841], ["H", "2i", 0.1387, 0.0646, 0.2774], ["H", "2i", 0.1267, 0.2824, 0.8293], ["H", "2i", 0.2383, 0.4178, 0.3497], ["H", "2i", 0.2549, 0.1349, 0.4129], ["H", "2i", 0.2721, 0.4567, 0.1489], ["H", "2i", 0.2791, 0.2547, 0.173], ["H", "2i", 0.2414, 0.0878, 0.8241], ["H", "2i", 0.2859, 0.7771, 0.7117], ["H", "2i", 0.29, 0.2154, 0.6385], ["H", "2i", 0.3158, 0.7902, 0.5026], ["H", "2i", 0.3377, 0.5952, 0.5489], ["H", "2i", 0.3824, 0.8285, 0.2988], ["H", "2i", 0.5009, 0.3659, 0.7052], ["H", "2i", 0.5046, 0.6454, 0.0448], ["O", "2i", 0.2555, 0.5551, 0.9256], ["O", "2i", 0.2868, 0.9831, 0.0945], ["N", "2i", 0.1183, 0.8031, 0.9639], ["N", "2i", 0.5032, 0.7521, 0.0838]], "relaxed_in": "r²SCAN+rVV10", "starting_structure": "a measured one from the Crystallography Open Database"}, "values": {"electron_mass_mₑ": 2.9, "electron_masses_by_direction_mₑ": {"at 17° from [110]": 1.4, "at 14° from [1−10]": 3.1, "normal to the ab plane": "over 50"}, "electron_density_of_states_mass_mₑ": 3.5, "effective_density_of_conduction_states_at_300_K_per_cm3": 1.6e+20, "conduction_bottom_at": "zone-boundary point k = (−0.5, 0.5, 0.5)", "distance_to_the_next_conduction_band_eV": 0.36, "hole_mass_mₑ": 15, "hole_masses_by_direction_mₑ": {"at 16° from the normal to the ac plane": 7.9, "at 15° from a": 15, "normal to the ab plane": "over 50"}, "hole_density_of_states_mass_mₑ": 9.1, "effective_density_of_valence_states_at_300_K_per_cm3": 6.9e+20, "valence_top_at": "zone-boundary point k = (0, 0.5, −0.5)", "distance_to_the_next_valence_band_eV": 0.04}, "ground_state": {"method": "r²SCAN+rVV10", "program": "dft", "energy_above_hull_meV_per_atom": 70, "magnetic_order": "none"}, "notes_on_the_results": {"notes": ["Electrons, whose edge lies at the zone-boundary point k = (−0.5, 0.5, 0.5): 1.39 mₑ at 17° from [110], 3.13 at 14° from [1−10] and 550 normal to the ab plane, with a harmonic mean of 2.88. Their density-of-states mass, with all bands and valleys, is 3.49 mₑ. At the edge's own wavevector, the next band lies 0.52 eV higher. Among the states within 0.1 eV of the edge, that vertical distance falls to about 0.36 eV.", "Holes, whose edge lies at the zone-boundary point k = (0, 0.5, −0.5): 7.89 mₑ at 16° from the normal to the ac plane, 14.6 at 15° from a and 220 normal to the ab plane, with a harmonic mean of 15.0. Their density-of-states mass, with all bands and valleys, is 9.09 mₑ. At the edge's own wavevector, the next band lies 0.20 eV lower. Among the states within 0.1 eV of the edge, that vertical distance falls to about 0.04 eV.", "The remaining notes are on the crystal's structure and ground state.", "Its volume ends 6% smaller than in the measured structure from which it began. The calculation leaves out thermal and zero-point expansion."], "on_the_method": {"known_error": "We have no test on crystals of molecules or on bands as narrow as its holes', whose masses depend strongly on the functional, and whose real carriers often hop as small polarons."}}, "run_times": {"this_property": ["r²SCAN+rVV10 single point with band energies, 6 runs (62 atoms, 20 k-points): from 7 s (bands at 1 k-point) to 45 s (bands at 293 k-points) on 16 vCPUs (AMD EPYC), summing to 2.8 min.", "BoltzTraP2, band interpolation and Boltzmann transport (62 atoms, 6 bands, 443 irreducible k-points): 5 s on 4 vCPUs (AMD EPYC).", "Together these used 46 vCPU-minutes."]}}